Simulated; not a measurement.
{"formula": "NiV2O6", "space_group": "P-1", "property": "pair of antisites", "of": {"defect": "Ni and V on each other's sites", "charge": 0}, "method": {"name": "r²SCAN+U (U = 2.4 eV on Ni and 1 eV on V) supercell, relaxed in a fixed cell", "program": "dft", "known_error": "It wasn't checked against measurement; in our tests larger cells changed it by up to 0.52 eV, and may change it by more where the two atoms aren't neighbours or leave their sites."}, "notes": ["Two nearby atoms of unlike elements, from among Ni and V, were exchanged in a ferromagnetic supercell of 108 atoms that repeats every 10.1 Å, and all atoms were relaxed in the fixed cell.", "Only the neutral defect was calculated, though in a crystal with a gap a charged one may cost less.", "An element's sites are numbered in the order in which the structure lists them.", "The remaining notes are on the crystal's structure and ground state.", "In our tests on oxides of divalent Mn or Ni, the gap in r²SCAN with a U was mostly too narrow, by up to 1.8 eV.", "r²SCAN+U can choose the wrong magnetic order, or give one to a crystal that really has none."], "caution": "Some of these results are doubtful; see the notes after them.", "values": {"energy_to_exchange_two_nearby_atoms_eV": 1.62}, "structure": {"cell": {"a": 4.793, "b": 7.143, "c": 8.793, "alpha": 102.14, "beta": 90.19, "gamma": 94.39}, "sites": [["Ni", "1a", 0, 0, 0], ["Ni", "2i", 0.0081, 0.0132, 0.6671], ["V", "2i", 0.1176, 0.5829, 0.7632], ["V", "2i", 0.4529, 0.7152, 0.107], ["V", "2i", 0.4546, 0.7146, 0.4688], ["O", "2i", 0.111, 0.8236, 0.8013], ["O", "2i", 0.1701, 0.8476, 0.1402], ["O", "2i", 0.1692, 0.8458, 0.4807], ["O", "2i", 0.2077, 0.5251, 0.2541], ["O", "2i", 0.2949, 0.5238, 0.5852], ["O", "2i", 0.2948, 0.526, 0.9225], ["O", "2i", 0.3442, 0.1662, 0.3913], ["O", "2i", 0.3457, 0.1649, 0.9913], ["O", "2i", 0.3654, 0.2114, 0.7001]], "relaxed_in": "r²SCAN+U (U = 2.4 eV on Ni and 1 eV on V)", "starting_structure": "a measured one from the Crystallography Open Database"}, "ground_state": {"method": "r²SCAN+U", "program": "dft", "energy_above_hull_meV_per_atom": 0, "magnetic_order": "ferromagnetic", "kind_of_order_is_decided_in_this_method": false}, "notes_on_the_results": {"notes": ["The cheapest pair is Ni1–V2 (3.45 Å), whose exchange takes 1.62 eV.", "The mean distance to the atoms that were nearest to each site goes from 2.00 to 1.95 Å with V on Ni1's site (6 O, which end at 1.62 to 2.17 Å) and from 1.66 to 1.95 Å with Ni on V2's site (2 O). Those atoms are each site's nearest before the swap, and needn't be so afterwards.", "The exchanged atoms' moments: V +0.7 μB, against +0.1 on its own site; Ni +1.7 μB, against +1.6 on its own site. Each is counted in a sphere whose size follows the atom's shortest bond, so part of a change can come from that. It changes the crystal's net moment by +2.00 μB. The crystal's gap in r²SCAN+U is 2.22 eV, and the swap leaves 1.0 electrons in it, about 0.7 eV above the valence band, and 1.0 empty states in it, about 1.3 eV above the valence band. Further filled levels lie up to about 0.3 eV above the valence band.", "With a U, electrons can settle in several states. Those beside the swap weren't fully searched, and no start moved an electron between atoms, so a lower state may have been missed.", "A learned potential (PET-OMat) gave DFT its first guesses, and found no other low minimum by pushing the atoms around this pair, leaving aside any in which it goes back. Also relaxed: Ni2–V3 (3.49 Å), 0.13 eV higher; Ni1–V2 (3.35 Å), 0.62 eV higher; Ni1–V1 (3.34 Å), 0.62 eV higher; Ni2–V2 (3.41 Å), 0.64 eV higher; Ni2–V3 (3.43 Å), 0.65 eV higher; Ni2–V3 (3.37 Å), 0.76 eV higher; Ni2–V1 (3.43 Å), 0.92 eV higher. Further pairs were relaxed only with that potential, which puts Ni2–V2 (3.46 Å), Ni2–V3 (3.47 Å), Ni1–V3 (5.55 Å) and 3 more higher, though it can misrank them.", "The remaining notes are on the crystal's structure and ground state.", "The magnetic order is undecided, since the lowest states are too close to rank with confidence.", "The gap depends on the order: in r²SCAN+U and on the same k-points, another state, with opposed spins and no net moment, has a gap that is 0.09 eV wider."]}, "run_times": {"this_property": ["The learned potential PET-OMat, relaxations of a supercell with an antisite pair (108 atoms, 14 defect positions): 3.8 min on 16 vCPUs (AMD EPYC).", "r²SCAN+U relaxation in a fixed cell, 9 runs (108 atoms, 8 k-points, spin-polarised): from 2.5 min (6 steps) to 12 min (13 steps) on 16 vCPUs (AMD EPYC), summing to 45 min.", "r²SCAN+U single point, 20 runs (108 atoms, spin-polarised): from 96 s to 5.4 min (both of those: 8 k-points) on 16 vCPUs (AMD EPYC), summing to 48 min.", "r²SCAN+U single point, 2 runs (27 atoms, spin-polarised): 38 s (32 k-points) and 2.5 min (72 k-points) on 4 vCPUs (Intel Xeon 6975P-C).", "Together these used 26 vCPU-hours.", "Its runs, timed or not, include those on the perfect crystal."]}}